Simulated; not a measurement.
{"material": "amorphous Nb₀.₈Ge₀.₂O₂.₄ on 4H-SiC", "family": "amorphous insulators on GaN and silicon carbide", "design": {"channel": "4H-SiC", "host": "Nb", "guest": "Ge", "share": 0.2, "nitrogen": 0}, "what": "one cell of amorphous Nb₀.₈Ge₀.₂O₂.₄", "formula": "Nb24Ge6O72", "method": "Quenched from the melt with the learned potential PET-MAD, which also gave the vibrations, and relaxed with its cell in r²SCAN (our DFT code). The gap with vibrations is from one snapshot, so its difference from the gap at rest is noisy. A gap is at Γ. It passes over one filled level for every 20 anions, and up to as many empty ones that are spread over fewer than ten atoms. The number of empty levels that are passed over is 0 in r²SCAN, 0 in HSE06, and in dielectric-dependent PBE0 0 at rest and 1 in the snapshot. So those four gaps may not all end on the same level. With no empty level passed over in each, and the same filled ones, the gaps would be 3.55, 4.59, 5.48 and 5.23 eV. Our DFT code is version 0.2.0, and VASP is version 6.6.1, in our patched build r10. PET-MAD gives forces in two ways, as the gradient of its energy and by a quicker direct prediction, which needn't agree with it. This cell was quenched with the gradient, and the glasses in the method's own check against measurements with the direct forces. The optical permittivity is from r²SCAN in VASP.", "check_against_measurements": {"summary": "Barriers for holes were compared with 18 photoemission values from three groups, mostly of simple oxides on GaN. A change of insulator within one group's values was 0.63 eV off, against 1.03 eV for predicting no change, but among the metal oxides alone it was hardly better than predicting no change. Barriers for electrons failed the same check (1.6 eV off, no better than no change), and oxynitrides, the interface's own dipole and the other properties are unchecked.", "properties": {"barrier for holes": {"bar": "missed, with an error in a change of 0.63 eV, where 0.5 was allowed and predicting no change gives 1.03", "least_change_taken_as_resolved": "0.65 eV"}}, "failed": {"barrier for electrons": "an error in a change of 1.63 eV, against a bar of 0.50 and 1.60 for predicting no change"}}, "known_limit": "Against 12 measured cases on GaN and SiC, ten of this method's conduction edges were within about 0.8 eV, as often high as low. MgO's was about 3 eV too low, and that of an oxide of Al and Ti 1.5 eV too high. So a change in the barrier for electrons between insulators was no better than predicting none.", "caveats": ["By our own rule, a cell is partly crystallised if its cations' strongest Bragg peak is over half a perfect crystal's. Glassy ones have 0.15 to 0.4 of it, and some lie between.", "The hybrid's gaps of these glasses can miss those of real films by about 2 eV either way. Silica's is 9.9 eV against a measured 8.9 (Afanas'ev and Stesmans, 2000), and MgO's barriers on GaN are 2.3 eV for holes and 0.1 for electrons, against a measured 1.2 and 2.8 (Supardan and colleagues, 2019)."], "quench_ps": 14.1, "partly_crystallised": false, "density_g_cm3": 3.771, "optical_permittivity_zz": 3.779, "gap_ev": {"r2scan": 3.555, "hse06": 4.586, "dielectric_dependent_pbe0": 5.484, "dielectric_dependent_pbe0_with_vibrations": 5.396}, "cations": {"Ge": {"anions_around": 4.0, "median_bond_angstrom": 1.741}, "Nb": {"anions_around": 5.417, "median_bond_angstrom": 1.938}}, "largest_force_left_ev_angstrom": 0.033, "structure_from_learned_potential": {"lattice_angstrom": [[12.096, 0.0, 0.0], [0.0, 12.096, 0.0], [0.0, 0.0, 12.096]], "sites_fractional": [["Ge", 0.5193, 0.4924, 0.7502], ["O", 0.8938, 0.9071, 0.4091], ["Nb", 0.3886, 0.2639, 0.8872], ["O", 0.9233, 0.2639, 0.1613], ["Nb", 0.5411, 0.2844, 0.1659], ["O", 0.5114, 0.2499, 0.0164], ["O", 0.911, 0.6108, 0.8767], ["Nb", 0.4328, 0.8707, 0.4739], ["O", 0.8936, 0.5641, 0.0917], ["O", 0.4584, 0.5399, 0.6288], ["O", 0.3479, 0.1077, 0.9461], ["Nb", 0.3427, 0.963, 0.9907], ["O", 0.6272, 0.3691, 0.4254], ["O", 0.1388, 0.1906, 0.1713], ["O", 0.331, 0.9737, 0.5399], ["Nb", 0.8786, 0.1563, 0.6779], ["Nb", 0.9865, 0.0149, 0.4522], ["Nb", 0.1792, 0.4732, 0.355], ["Ge", 0.5035, 0.5556, 0.212], ["Ge", 0.2128, 0.6962, 0.7366], ["O", 0.3108, 0.7578, 0.4178], ["O", 0.2394, 0.6273, 0.6116], ["O", 0.2024, 0.9078, 0.9913], ["O", 0.5763, 0.8916, 0.5196], ["O", 0.5795, 0.0432, 0.0588], ["O", 0.8031, 0.4476, 0.2627], ["O", 0.454, 0.9295, 0.3328], ["O", 0.6804, 0.3033, 0.1619], ["O", 0.3958, 0.7766, 0.6216], ["Ge", 0.2755, 0.7134, 0.2829], ["O", 0.5157, 0.1502, 0.2549], ["O", 0.0445, 0.0944, 0.3328], ["Nb", 0.6706, 0.7504, 0.4967], ["Nb", 0.2201, 0.9641, 0.6564], ["O", 0.1621, 0.0849, 0.7246], ["O", 0.9681, 0.1591, 0.8042], ["O", 0.0896, 0.3841, 0.8153], ["Nb", 0.4378, 0.8161, 0.7791], ["Nb", 0.0867, 0.8635, 0.1121], ["O", 0.666, 0.9417, 0.2406], ["Nb", 0.8179, 0.8797, 0.2567], ["O", 0.3905, 0.9645, 0.1358], ["O", 0.7258, 0.2237, 0.9256], ["Nb", 0.6105, 0.12, 0.9249], ["O", 0.6163, 0.5658, 0.2982], ["O", 0.5122, 0.1785, 0.8205], ["O", 0.2283, 0.3857, 0.2402], ["O", 0.9758, 0.5141, 0.6457], ["O", 0.757, 0.7997, 0.6168], ["Nb", 0.9851, 0.1218, 0.188], ["O", 0.2727, 0.2535, 0.7874], ["O", 0.0234, 0.459, 0.2843], ["O", 0.1602, 0.8291, 0.7103], ["O", 0.1182, 0.6156, 0.8068], ["O", 0.6454, 0.4284, 0.7227], ["Nb", 0.3749, 0.6269, 0.5311], ["O", 0.8142, 0.791, 0.1345], ["O", 0.8983, 0.1175, 0.5218], ["O", 0.1265, 0.2146, 0.9579], ["Nb", 0.1784, 0.3153, 0.0962], ["Nb", 0.7441, 0.885, 0.7571], ["O", 0.4656, 0.4144, 0.2115], ["O", 0.308, 0.3308, 0.0102], ["O", 0.5419, 0.6081, 0.8365], ["O", 0.8726, 0.4046, 0.8299], ["O", 0.854, 0.4203, 0.4764], ["O", 0.7578, 0.2396, 0.707], ["O", 0.4398, 0.3989, 0.8243], ["Nb", 0.0026, 0.5123, 0.7949], ["O", 0.6702, 0.4463, 0.9438], ["Nb", 0.9259, 0.4275, 0.1777], ["Ge", 0.974, 0.3997, 0.5489], ["O", 0.4475, 0.8627, 0.9325], ["Nb", 0.1139, 0.2274, 0.8131], ["O", 0.0356, 0.0161, 0.0863], ["Nb", 0.8644, 0.6884, 0.0057], ["O", 0.2145, 0.8066, 0.1925], ["O", 0.316, 0.5192, 0.4314], ["O", 0.8327, 0.0056, 0.699], ["Nb", 0.5296, 0.0047, 0.2091], ["O", 0.3921, 0.6459, 0.2331], ["O", 0.8229, 0.8187, 0.8601], ["Nb", 0.7338, 0.3538, 0.8315], ["O", 0.3495, 0.9439, 0.7596], ["O", 0.0652, 0.4107, 0.0688], ["O", 0.0094, 0.7675, 0.0228], ["O", 0.8588, 0.035, 0.2226], ["O", 0.7106, 0.6749, 0.9826], ["O", 0.5187, 0.5837, 0.0705], ["O", 0.3324, 0.7019, 0.8169], ["Ge", 0.6098, 0.577, 0.9626], ["O", 0.5893, 0.8253, 0.7539], ["O", 0.102, 0.4135, 0.4783], ["Nb", 0.7161, 0.4758, 0.4], ["O", 0.9887, 0.8574, 0.2283], ["O", 0.739, 0.78, 0.3647], ["O", 0.1018, 0.9655, 0.5399], ["O", 0.6696, 0.0047, 0.846], ["O", 0.9864, 0.2814, 0.631], ["O", 0.5067, 0.706, 0.4653], ["O", 0.6981, 0.5988, 0.508], ["O", 0.1661, 0.6189, 0.3042]]}, "structure_after_r2scan": {"lattice_angstrom": [[12.141, 0.35, -0.343], [0.35, 11.785, -0.108], [-0.343, -0.108, 11.768]], "sites_fractional": [["Ge", 0.5107, 0.4956, 0.7569], ["O", 0.9262, 0.8694, 0.3887], ["Nb", 0.3858, 0.2804, 0.8764], ["O", 0.9114, 0.2712, 0.1544], ["Nb", 0.5326, 0.2744, 0.1664], ["O", 0.516, 0.287, 0.001], ["O", 0.9066, 0.6231, 0.8735], ["Nb", 0.4429, 0.877, 0.488], ["O", 0.9022, 0.5813, 0.0914], ["O", 0.462, 0.5536, 0.6294], ["O", 0.3986, 0.1026, 0.9377], ["Nb", 0.3484, 0.9627, 0.9632], ["O", 0.6386, 0.355, 0.4329], ["O", 0.1271, 0.1722, 0.1611], ["O", 0.3545, 0.9917, 0.5615], ["Nb", 0.878, 0.1302, 0.6649], ["Nb", 0.0145, 0.9954, 0.4116], ["Nb", 0.1781, 0.4667, 0.3486], ["Ge", 0.5007, 0.5505, 0.2143], ["Ge", 0.2042, 0.6829, 0.7299], ["O", 0.3115, 0.7596, 0.4129], ["O", 0.2323, 0.6184, 0.598], ["O", 0.1989, 0.9519, 0.9914], ["O", 0.5845, 0.9008, 0.5318], ["O", 0.5759, 0.0972, 0.0898], ["O", 0.7966, 0.4618, 0.2496], ["O", 0.4388, 0.9368, 0.3408], ["O", 0.6685, 0.294, 0.1985], ["O", 0.372, 0.7886, 0.6256], ["Ge", 0.2718, 0.7136, 0.2718], ["O", 0.4777, 0.1633, 0.2722], ["O", 0.0222, 0.1466, 0.3528], ["Nb", 0.6737, 0.7364, 0.5125], ["Nb", 0.2326, 0.9459, 0.6448], ["O", 0.1699, 0.0713, 0.7082], ["O", 0.978, 0.1234, 0.7869], ["O", 0.0954, 0.3843, 0.8056], ["Nb", 0.4402, 0.7809, 0.7948], ["Nb", 0.0944, 0.9027, 0.0985], ["O", 0.65, 0.9504, 0.258], ["Nb", 0.8011, 0.8893, 0.2776], ["O", 0.4036, 0.9612, 0.1175], ["O", 0.725, 0.2121, 0.9168], ["Nb", 0.5936, 0.1335, 0.932], ["O", 0.6079, 0.5619, 0.3145], ["O", 0.5117, 0.2034, 0.8058], ["O", 0.2206, 0.369, 0.2372], ["O", 0.9661, 0.5023, 0.6361], ["O", 0.7598, 0.7868, 0.6399], ["Nb", 0.9741, 0.1282, 0.1947], ["O", 0.2676, 0.2426, 0.7792], ["O", 0.0211, 0.4684, 0.2856], ["O", 0.157, 0.8229, 0.7043], ["O", 0.1077, 0.615, 0.7997], ["O", 0.63, 0.4151, 0.7314], ["Nb", 0.3648, 0.6302, 0.5227], ["O", 0.8325, 0.8102, 0.152], ["O", 0.9206, 0.0643, 0.5252], ["O", 0.1206, 0.2073, 0.9376], ["Nb", 0.1657, 0.2963, 0.0825], ["Nb", 0.7234, 0.8869, 0.7692], ["O", 0.4554, 0.4123, 0.2096], ["O", 0.3008, 0.3104, 0.0104], ["O", 0.5438, 0.613, 0.8467], ["O", 0.8811, 0.4003, 0.8352], ["O", 0.8681, 0.3887, 0.4587], ["O", 0.7798, 0.2526, 0.6892], ["O", 0.4089, 0.424, 0.8171], ["Nb", 0.9955, 0.509, 0.7906], ["O", 0.6966, 0.4511, 0.9491], ["Nb", 0.9201, 0.44, 0.1721], ["Ge", 0.9888, 0.381, 0.5414], ["O", 0.4513, 0.83, 0.947], ["Nb", 0.1093, 0.2196, 0.7844], ["O", 0.988, 0.0273, 0.0642], ["Nb", 0.8706, 0.7105, 0.002], ["O", 0.2145, 0.8093, 0.1741], ["O", 0.3228, 0.5147, 0.4218], ["O", 0.7872, 0.0124, 0.7048], ["Nb", 0.5084, 0.0152, 0.2252], ["O", 0.3934, 0.654, 0.2221], ["O", 0.8191, 0.8372, 0.8806], ["Nb", 0.7437, 0.3445, 0.8294], ["O", 0.3418, 0.9225, 0.7925], ["O", 0.0556, 0.4048, 0.0601], ["O", 0.0116, 0.7884, 0.0339], ["O", 0.8567, 0.0367, 0.2538], ["O", 0.7128, 0.6925, 0.9958], ["O", 0.532, 0.5751, 0.0745], ["O", 0.3294, 0.6716, 0.8107], ["Ge", 0.6279, 0.5817, 0.9757], ["O", 0.5808, 0.8086, 0.7498], ["O", 0.1147, 0.404, 0.4787], ["Nb", 0.7213, 0.46, 0.4006], ["O", 0.0705, 0.9603, 0.2524], ["O", 0.7346, 0.7802, 0.3842], ["O", 0.1375, 0.9497, 0.5039], ["O", 0.6324, 0.9942, 0.8664], ["O", 0.0077, 0.2608, 0.63], ["O", 0.5108, 0.7108, 0.4841], ["O", 0.7161, 0.5821, 0.519], ["O", 0.1692, 0.6171, 0.2905]]}, "run_times": ["r²SCAN and HSE06 on the channel's crystal in our DFT code (8 atoms): 8 s on 16 vCPUs (Intel Xeon).", "melt and quench of the insulator on the channel with PET-MAD, 10 runs (282 atoms): 559 to 1,626 s each on 16 vCPUs (AMD EPYC, Intel Xeon).", "r²SCAN relaxation of the stack in our DFT code, 10 runs (378 atoms): 325 to 1,506 s each on 16 vCPUs (Intel Xeon).", "melt, quench and vibrations of the glass with PET-MAD, on its energy's gradient, 6 runs (102 atoms): 2,762 to 3,684 s each on 4 vCPUs (AMD EPYC).", "r²SCAN relaxation of the glass in our DFT code, 6 runs (102 atoms): 316 to 903 s each on 16 vCPUs (AMD EPYC, Intel Xeon).", "levels of the glass in our DFT code, once with HSE06 and twice with dielectric-dependent PBE0, 6 runs (102 atoms): 249 to 845 s each on 16 vCPUs (AMD EPYC, Intel Xeon)."]}